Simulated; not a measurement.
{"formula": "Hf4C2BiP", "space_group": "P-6m2", "property": "plasma frequency and Fermi velocity", "method": {"name": "r²SCAN", "program": "The DFT code and BoltzTraP2 26.3.1", "known_error": "In our tests on 28 metals, its plasma frequencies missed the measured ones by 13% in the median and were mostly too high, most of all in the magnets Fe and FeSn, at 1.7 and 2.6 times the measured."}, "notes": ["BoltzTraP2 interpolated the bands from 120 irreducible k-points. The sums over the Fermi surface are at 300 K, without spin–orbit coupling. The plasma frequency is Drude's, unscreened. All electrons are taken to have one mean free path λ, which isn't calculated. Correlations that make electrons heavier are left out."], "structure": {"cell": {"a": 3.414, "c": 13.181}, "sites": [["Hf", "2g", 0, 0, 0.3672], ["Hf", "2h", "1/3", "2/3", 0.1832], ["C", "2i", "2/3", "1/3", 0.2713], ["Bi", "1a", 0, 0, 0], ["P", "1d", "1/3", "2/3", 0.5]], "relaxed_in": "r²SCAN", "starting_structure": "a calculated one from the Open Quantum Materials Database"}, "values": {"plasma_frequency_eV": 3.94, "rms_fermi_velocity_1e5_m_per_s": 4.82, "resistivity_times_mean_free_path_1e-16_ohm_m2": 16.9, "lowest_plasma_frequency_eV": 1.59, "highest_plasma_frequency_eV": 4.7, "resistivity_times_mean_free_path_along_best_axis_1e-16_ohm_m2": 12.2, "resistivity_times_mean_free_path_along_worst_axis_1e-16_ohm_m2": 70.2}, "ground_state": {"method": "r²SCAN", "program": "dft", "energy_above_hull_meV_per_atom": 55, "magnetic_order": "none"}, "notes_on_the_results": {"notes": ["The plasma frequency is 4.70 eV in the ab plane and 1.59 along c, with a root mean square of 3.94. On their own k-mesh, these sums have 0.43 states per eV and atom at the Fermi level.", "The resistivity times λ is 12.2 × 10⁻¹⁶ Ω m² in the ab plane and 70.2 along c, with a harmonic mean of 16.9."]}, "run_times": {"this_property": ["r²SCAN single point with band energies, 2 runs (8 atoms, 432 k-points): 27 s (bands at 72 k-points) and 33 s (bands at 120 k-points) on 4 vCPUs (AMD EPYC).", "r²SCAN single point with band energies (8 atoms, 432 k-points, bands at 320 k-points): 19 s on 16 vCPUs (AMD EPYC).", "BoltzTraP2, band interpolation and Boltzmann transport, 2 runs (8 atoms, 7 bands): 7 s (72 irreducible k-points) and 7 s (120 irreducible k-points) on 4 vCPUs (AMD EPYC).", "Together these used 10 vCPU-minutes."]}}